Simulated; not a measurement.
{"formula": "CuCoSnS4", "space_group": "Imma", "property": "Seebeck coefficient against doping and temperature", "of": {"carriers": "holes"}, "method": {"name": "Boltzmann equation at a constant relaxation time, on r²SCAN's bands with spin–orbit coupling", "program": "The DFT code and BoltzTraP2 26.3.1", "known_error": "In our tests on 18 doped crystals with gaps under 1 eV in r²SCAN, it missed 76 measured coefficients by 24 μV/K in the median, and nine in ten by under 100."}, "notes": ["BoltzTraP2 interpolated the bands from 304 k-points that symmetry leaves distinct, and misses further points near the edges by about 3 meV.", "The undoped values hang on the gap, and the coefficient above all on the assumption that electrons and holes have the same relaxation time. At 300 K they hold only for a perfect crystal, since a real one's defects can outnumber so few carriers. At 300 K the coefficient can be tens of μV/K off, since the sums count no state over 18 kT from the Fermi level.", "Each mass is that of one parabolic band with as many holes and the same conductivity or Seebeck coefficient. Those are of the holes alone, and count the undoped crystal's own among them.", "The values without an axis are for grains of all orientations side by side.", "While one sign of carrier conducts, the coefficient depends on how the relaxation time changes with energy, and not on its length. The second set of values has scattering in proportion to the density of states, which in doped crystals missed measurements by more, nearly always falling short, and sometimes had the wrong sign.", "Doping only moves the Fermi level in the static crystal's bands, which is crude at 10²¹ per cm³. Phonon drag and polarons are left out, and whether the crystal can be so doped or so heated isn't calculated.", "The remaining notes are on the crystal's structure and ground state.", "r²SCAN puts Cu's and Ag's filled d levels too high, so such a compound's gap is typically 0.6 to 1.1 eV too narrow, and can close."], "caution": "Some of these results are doubtful; see the notes after them.", "values": {"net_doping_per_cm3": [1e+18, 1e+19, 1e+20, 1e+21], "seebeck_coefficient_microvolt_per_K": {"300 K": [642, 444, 253, 107], "600 K": [-26, 501, 358, 179], "900 K": [-169, -68, 342, 221]}, "seebeck_coefficient_with_scattering_by_density_of_states_microvolt_per_K": {"300 K": [570, 373, 183, 44], "600 K": [-267, 365, 276, 106], "900 K": [-278, -229, 205, 157]}, "seebeck_coefficient_by_axis_microvolt_per_K": {"a": {"300 K": [632, 435, 246, 115], "600 K": [-53, 500, 362, 186], "900 K": [-183, -84, 343, 227]}, "b": {"300 K": [658, 460, 267, 105], "600 K": [-81, 497, 363, 181], "900 K": [-206, -110, 333, 223]}, "c": {"300 K": [636, 439, 247, 102], "600 K": [58, 504, 351, 172], "900 K": [-109, -4, 350, 215]}}, "conductivity_over_relaxation_time_1e18_per_ohm_m_s": {"300 K": [0.018, 0.18, 1.8, 16], "600 K": [0.062, 0.16, 1.5, 14], "900 K": [0.76, 0.71, 1.4, 12]}, "conductivity_over_relaxation_time_by_axis_1e18_per_ohm_m_s": {"a": {"300 K": [0.016, 0.16, 1.6, 13], "600 K": [0.057, 0.14, 1.3, 12], "900 K": [0.71, 0.66, 1.3, 11]}, "b": {"300 K": [0.016, 0.16, 1.7, 16], "600 K": [0.068, 0.16, 1.5, 14], "900 K": [0.86, 0.79, 1.4, 12]}, "c": {"300 K": [0.022, 0.22, 2.1, 18], "600 K": [0.063, 0.18, 1.7, 15], "900 K": [0.71, 0.68, 1.5, 13]}}, "undoped_seebeck_coefficient_microvolt_per_K": {"300 K": -389, "600 K": -230, "900 K": -179}, "undoped_seebeck_coefficient_with_scattering_by_density_of_states_microvolt_per_K": {"300 K": -675, "600 K": -385, "900 K": -282}, "undoped_seebeck_coefficient_by_axis_microvolt_per_K": {"a": {"300 K": -425, "600 K": -254, "900 K": -193}, "b": {"300 K": -490, "600 K": -278, "900 K": -215}, "c": {"300 K": -248, "600 K": -153, "900 K": -120}}, "undoped_conductivity_over_relaxation_time_1e18_per_ohm_m_s": {"300 K": 9.7e-05, "600 K": 0.068, "900 K": 0.77}, "undoped_conductivity_over_relaxation_time_by_axis_1e18_per_ohm_m_s": {"a": {"300 K": 9.1e-05, "600 K": 0.062, "900 K": 0.72}, "b": {"300 K": 0.0001, "600 K": 0.075, "900 K": 0.87}, "c": {"300 K": 9.8e-05, "600 K": 0.065, "900 K": 0.71}}, "undoped_carriers_of_each_sign_per_cm3": {"300 K": 1700000000000000.0, "600 K": 1.3e+18, "900 K": 1.7e+19}, "fermi_level_below_the_valence_band_top_eV": {"300 K": [-0.13, -0.07, 0.0, 0.1], "600 K": [-0.28, -0.2, -0.08, 0.07], "900 K": [-0.31, -0.29, -0.18, 0.02]}, "conductivity_mass_in_electron_masses": {"300 K": [1.6, 1.6, 1.6, 1.8], "600 K": [1.8, 1.8, 1.9, 2.0], "900 K": [2.2, 2.2, 2.2, 2.3]}, "seebeck_mass_in_electron_masses": {"300 K": [3.2, 3.2, 3.2, 3.9], "600 K": [3.7, 3.7, 3.8, 4.0], "900 K": [3.8, 3.8, 3.8, 3.9]}, "highest_power_factor_over_relaxation_time_1e10_W_per_m_K2_s": {"300 K": 18, "600 K": 45, "900 K": 59}, "doping_at_that_power_factor_per_cm3": {"300 K": 1e+21, "600 K": 1e+21, "900 K": 1e+21}, "seebeck_coefficient_at_that_power_factor_microvolt_per_K": {"300 K": 107, "600 K": 179, "900 K": 221}, "gap_of_these_bands_eV": 0.56}, "structure": {"cell": {"a": 7.002, "b": 7.135, "c": 9.988}, "sites": [["Cu", "4e", 0, 0.25, 0.6321], ["Co", "4c", 0.25, 0.25, 0.25], ["Sn", "4a", 0, 0, 0], ["S", "8h", 0, 0.0318, 0.2519], ["S", "8i", 0.2454, 0.25, 0.4804]], "relaxed_in": "r²SCAN", "starting_structure": "a calculated one from the Alexandria database"}, "ground_state": {"method": "r²SCAN", "program": "dft", "energy_above_hull_meV_per_atom": 3, "magnetic_order": "none"}, "notes_on_the_results": {"notes": ["The undoped crystal's own electrons and holes change the coefficient by 10 μV/K or more up to 10¹⁹ per cm³ at 600 K and up to 10²⁰ at 900 K, and the second set's often at heavier doping and lower temperature too. Those values, of which some even have their sign reversed, hang on the gap, and on giving electrons and holes the same relaxation time. r²SCAN usually makes a gap too narrow.", "The bands have a gap of 0.56 eV, against a gap of 0.57 eV without spin–orbit coupling.", "Within 0.3 eV of their top, the valence bands have maxima at Γ (one valley), at a point near k = (0.25, 0, 0) (2 valleys, 0.04 eV lower), at Γ (one valley, 0.09 eV lower), at a point near k = (0.08, 0, 0) (2 valleys, 0.11 eV lower) and further off at other points. Here k is in the reciprocal axes of the conventional cell. Valleys with a barrier of under 15 meV between them count as one.", "The highest power factor is sought among the dopings of 10¹⁷ to 10²¹ per cm³ that give the coefficient the carriers' own sign, and leave the Fermi level within 0.5 eV of the gap. At 300, 600 and 900 K it is still rising at one of those limits."]}, "run_times": {"this_property": ["r²SCAN+SOC single point with band energies, 4 runs (14 atoms, 72 k-points): from 22 s (bands at 5 k-points) to 98 s (bands at 185 k-points) on 16 vCPUs (Intel Xeon), summing to 3.5 min.", "BoltzTraP2, band interpolation and Boltzmann transport (14 atoms, 13 bands, 304 irreducible k-points): 11 s on 4 vCPUs (AMD EPYC).", "BoltzTraP2, band interpolation and search for valleys (14 atoms, 13 bands, 304 irreducible k-points): 9 s on 4 vCPUs (AMD EPYC).", "Together these used 58 vCPU-minutes."]}}